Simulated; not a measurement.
{"material": "amorphous Mg₀.₆Hf₀.₄O₁.₄ on SiGe", "family": "amorphous insulators on silicon, germanium and other cubic channels", "design": {"channel": "SiGe", "host": "Mg", "guest": "Hf", "share": 0.4, "nitrogen": 0}, "what": "one periodic stack of amorphous Mg₀.₆Hf₀.₄O₁.₄ and SiGe(001), with two interfaces", "formula": "Hf22Mg33Ge44O93Si44", "method": "A stack is periodic, with two abrupt interfaces on SiGe(001), and has no native oxide, interlayer, hydrogen or fixed charge. The insulator has just enough extra anions to take the electrons of the faces' cut bonds. The channel is an unstrained, ordered cell of eight atoms, and not a random alloy. The insulator was melted and quenched between the faces by the learned potential PET-MAD, with every mass set to 25 u, under restraints that keep the channel whole, its back bonds free of anions, the anions apart and the film unpolarised. Then r²SCAN relaxed it for up to about eight steps at one k-point, with the channel's inner planes held, and lined up the two sides by the potentials at their atoms. The insulator's edges are medians over 6 cells of the glass alone, which PET-MAD quenched and r²SCAN relaxed. They are from PBE0 with 1/ε∞ of exact exchange, in one snapshot of PET-MAD's zero-point and 300 K vibrations. The channel's edges are HSE06's at r²SCAN's lattice, with the valence edge raised as spin–orbit coupling raises r²SCAN's. The code is our DFT code, but for the channel's lattice and spin–orbit shift and the glass's ε∞, which are VASP's.", "check_against_measurements": {"summary": "This method failed its check, against internal photoemission from one group on 12 channels and photoemission from seven groups on silicon. Between channels, a change in the insulator's conduction edge over the channel's valence edge was 0.68 eV off (root mean square), where 0.5 was allowed and predicting no change gives 0.70. A change of insulator was 0.69 eV off for electrons, against 0.64, and 0.87 for holes, against 0.92. Without silica, both were about twice as far off as predicting no change. Against internal photoemission, the conduction edges of insulators other than silica lay 0.5 eV too low on silicon, on average, and 0.5 eV too high on germanium. Barriers for holes were 0.7 eV too high on average, and Al₂O₃'s and HfO₂'s on silicon 0.9 to 2.3 eV too high. Nine of the alloy channels weren't compared, SiGe among them. The channel's gap, which the barrier for electrons subtracts, is unchecked, as are the density, the permittivity and the bonds.", "properties": {}}, "caveats": ["The potential feels no long-range field, and it sets where the ions near the interface end up, and so the interface's dipole. Melting eight pairs again in r²SCAN moved their mean barriers by up to 0.7 eV, and the standard errors leave that out.", "A stack has a gap if r²SCAN gives it over 0.3 eV at its one k-point. The others are averaged in, and the mean is unsound if they are the majority.", "By our own rule, a cell is partly crystallised if its cations' strongest Bragg peak is over half a perfect crystal's. Glassy ones have 0.15 to 0.4 of it, and some lie between.", "The hybrid's gaps of these glasses can miss those of real films by about 2 eV either way. Silica's is 9.9 eV against a measured 8.9 (Afanas'ev and Stesmans, 2000)."], "this_stack": {"electron_barrier_ev": 2.314, "hole_barrier_ev": 3.021, "r2scan_gap_at_one_k_point_ev": 1.04}, "mean_of_all_stacks": {"electron_barrier_ev": 1.997, "hole_barrier_ev": 3.338, "percent_with_a_gap": 100.0}, "partly_crystallised": false, "strongest_bragg_peak_of_the_cations": 0.348, "mean_atom_of_the_channel_faces": {"bonds_to_insulator_anions": 2.0, "bonds_to_insulator_cations": 0.188, "bonds_along_the_face": 0.0, "share_with_under_four_bonds": 0.0}, "largest_force_left_ev_angstrom": 0.076, "quench_ps": 14.1, "structure_from_learned_potential": {"lattice_angstrom": [[11.106, 0.0, 0.0], [0.0, 11.106, 0.0], [0.0, 0.0, 31.06]], "sites_fractional": [["Si", 0.0161, 0.0311, 0.4454], ["Ge", 0.2387, 0.2337, 0.4446], ["Si", 0.9924, 0.4677, 0.4515], ["Ge", 0.2348, 0.776, 0.4486], ["Si", 0.4779, 0.9618, 0.4524], ["Ge", 0.7716, 0.2702, 0.447], ["Si", 0.5342, 0.5216, 0.4522], ["Ge", 0.7427, 0.726, 0.4411], ["Si", 0.1201, 0.3719, 0.4014], ["Ge", 0.3891, 0.1165, 0.4057], ["Si", 0.1168, 0.8901, 0.3997], ["Ge", 0.376, 0.6249, 0.4098], ["Si", 0.6251, 0.3829, 0.4037], ["Ge", 0.8803, 0.133, 0.4002], ["Si", 0.6168, 0.8706, 0.4032], ["Ge", 0.8937, 0.6118, 0.4026], ["Si", 0.0046, 0.2508, 0.3555], ["Ge", 0.2524, 0.0062, 0.3572], ["Si", 0.0036, 0.7507, 0.3581], ["Ge", 0.2495, 0.5032, 0.3605], ["Si", 0.5062, 0.2505, 0.36], ["Ge", 0.7454, 0.0006, 0.3595], ["Si", 0.497, 0.7456, 0.3591], ["Ge", 0.7511, 0.5017, 0.3575], ["Si", 0.1223, 0.125, 0.3129], ["Ge", 0.3778, 0.375, 0.3129], ["Si", 0.1223, 0.625, 0.3129], ["Ge", 0.3778, 0.875, 0.3129], ["Si", 0.6223, 0.125, 0.3129], ["Ge", 0.8778, 0.375, 0.3129], ["Si", 0.6223, 0.625, 0.3129], ["Ge", 0.8778, 0.875, 0.3129], ["Si", 0.0027, 0.0, 0.2682], ["Ge", 0.2472, 0.25, 0.2682], ["Si", 0.0027, 0.5, 0.2682], ["Ge", 0.2472, 0.75, 0.2682], ["Si", 0.5027, 0.0, 0.2682], ["Ge", 0.7472, 0.25, 0.2682], ["Si", 0.5027, 0.5, 0.2682], ["Ge", 0.7472, 0.75, 0.2682], ["Si", 0.1223, 0.375, 0.2235], ["Ge", 0.3778, 0.125, 0.2235], ["Si", 0.1223, 0.875, 0.2235], ["Ge", 0.3778, 0.625, 0.2235], ["Si", 0.6223, 0.375, 0.2235], ["Ge", 0.8778, 0.125, 0.2235], ["Si", 0.6223, 0.875, 0.2235], ["Ge", 0.8778, 0.625, 0.2235], ["Si", 0.0027, 0.25, 0.1788], ["Ge", 0.2472, 0.0, 0.1788], ["Si", 0.0027, 0.75, 0.1788], ["Ge", 0.2472, 0.5, 0.1788], ["Si", 0.5027, 0.25, 0.1788], ["Ge", 0.7472, 0.0, 0.1788], ["Si", 0.5027, 0.75, 0.1788], ["Ge", 0.7472, 0.5, 0.1788], ["Si", 0.1223, 0.125, 0.1341], ["Ge", 0.3778, 0.375, 0.1341], ["Si", 0.1223, 0.625, 0.1341], ["Ge", 0.3778, 0.875, 0.1341], ["Si", 0.6223, 0.125, 0.1341], ["Ge", 0.8778, 0.375, 0.1341], ["Si", 0.6223, 0.625, 0.1341], ["Ge", 0.8778, 0.875, 0.1341], ["Si", 0.0066, 0.0011, 0.0877], ["Ge", 0.2475, 0.2455, 0.0877], ["Si", 0.0068, 0.5008, 0.0861], ["Ge", 0.2524, 0.743, 0.0899], ["Si", 0.5105, 0.9986, 0.089], ["Ge", 0.7526, 0.2456, 0.0889], ["Si", 0.5093, 0.5006, 0.0906], ["Ge", 0.7512, 0.746, 0.0883], ["Si", 0.1249, 0.3685, 0.04], ["Ge", 0.3894, 0.1251, 0.0448], ["Si", 0.1331, 0.8709, 0.046], ["Ge", 0.3911, 0.6253, 0.0451], ["Si", 0.6399, 0.3866, 0.0475], ["Ge", 0.8861, 0.1306, 0.0412], ["Si", 0.6373, 0.879, 0.0433], ["Ge", 0.8849, 0.6328, 0.0409], ["Si", 0.9818, 0.2699, 0.9917], ["Ge", 0.2791, 0.9768, 0.0012], ["Si", 0.0046, 0.768, 0.9984], ["Ge", 0.2911, 0.4701, 0.0021], ["Si", 0.5113, 0.2686, 0.0083], ["Ge", 0.7858, 0.9827, 0.992], ["Si", 0.4983, 0.7697, 0.0029], ["Ge", 0.7758, 0.4893, 0.9941], ["O", 0.0481, 0.3604, 0.6448], ["O", 0.6055, 0.8324, 0.8804], ["O", 0.2913, 0.4917, 0.5529], ["O", 0.4247, 0.9557, 0.5853], ["Mg", 0.9651, 0.179, 0.8795], ["Hf", 0.8255, 0.9492, 0.6098], ["O", 0.9282, 0.8624, 0.8275], ["O", 0.7858, 0.3774, 0.6294], ["O", 0.7405, 0.1023, 0.5772], ["O", 0.7634, 0.5777, 0.5835], ["O", 0.3747, 0.3622, 0.8072], ["Mg", 0.912, 0.4794, 0.6042], ["O", 0.06, 0.5607, 0.5822], ["Mg", 0.3045, 0.1396, 0.7045], ["O", 0.7415, 0.63, 0.8485], ["O", 0.8068, 0.7658, 0.4922], ["Hf", 0.6071, 0.7292, 0.8182], ["O", 0.6975, 0.2042, 0.6904], ["O", 0.4127, 0.3622, 0.9861], ["Hf", 0.128, 0.5694, 0.9144], ["Mg", 0.5308, 0.4354, 0.8252], ["O", 0.0709, 0.6807, 0.9645], ["O", 0.9356, 0.8946, 0.981], ["O", 0.7316, 0.5288, 0.9416], ["O", 0.9684, 0.0053, 0.8911], ["O", 0.8963, 0.1071, 0.6477], ["Mg", 0.407, 0.3765, 0.9216], ["O", 0.9647, 0.5433, 0.8889], ["Hf", 0.3962, 0.6237, 0.5865], ["Hf", 0.1152, 0.7015, 0.7675], ["Mg", 0.686, 0.6878, 0.9153], ["Hf", 0.3948, 0.4199, 0.6702], ["O", 0.7351, 0.0096, 0.7382], ["Mg", 0.8641, 0.1053, 0.53], ["Mg", 0.7638, 0.2422, 0.823], ["Mg", 0.6108, 0.1236, 0.5324], ["O", 0.8334, 0.7843, 0.9062], ["Mg", 0.2678, 0.8693, 0.602], ["Mg", 0.8603, 0.1233, 0.7097], ["Mg", 0.5431, 0.8614, 0.6207], ["Mg", 0.076, 0.9591, 0.841], ["Hf", 0.8011, 0.9333, 0.8772], ["O", 0.4799, 0.2168, 0.5575], ["O", 0.5742, 0.4306, 0.6893], ["O", 0.2154, 0.0743, 0.5819], ["O", 0.8905, 0.379, 0.979], ["O", 0.5573, 0.3447, 0.8861], ["O", 0.0201, 0.1944, 0.9498], ["O", 0.9148, 0.152, 0.8145], ["Mg", 0.556, 0.5925, 0.7212], ["O", 0.6832, 0.8622, 0.5812], ["O", 0.1239, 0.3424, 0.7925], ["O", 0.4926, 0.4495, 0.4928], ["Hf", 0.0693, 0.8996, 0.6913], ["Mg", 0.1623, 0.6184, 0.5293], ["O", 0.8995, 0.7966, 0.5705], ["Hf", 0.5281, 0.9845, 0.8452], ["Mg", 0.3246, 0.0683, 0.8998], ["Hf", 0.3829, 0.1323, 0.6008], ["O", 0.4462, 0.1146, 0.6598], ["O", 0.1911, 0.8526, 0.8064], ["O", 0.9733, 0.0393, 0.5758], ["Hf", 0.8415, 0.8922, 0.7698], ["Hf", 0.9851, 0.4415, 0.6996], ["Mg", 0.756, 0.2092, 0.6286], ["O", 0.1605, 0.4244, 0.872], ["Hf", 0.799, 0.5513, 0.7882], ["O", 0.3811, 0.5634, 0.7117], ["O", 0.1221, 0.1216, 0.4659], ["O", 0.3632, 0.8935, 0.8776], ["O", 0.8197, 0.4701, 0.7306], ["Mg", 0.0424, 0.0171, 0.9468], ["Mg", 0.8312, 0.7064, 0.6938], ["Mg", 0.4333, 0.8525, 0.532], ["O", 0.5055, 0.0521, 0.9079], ["O", 0.9453, 0.9891, 0.4885], ["O", 0.9107, 0.8493, 0.6569], ["O", 0.8045, 0.2639, 0.8922], ["O", 0.9258, 0.5818, 0.6594], ["O", 0.7022, 0.8979, 0.8165], ["Mg", 0.9163, 0.696, 0.8599], ["O", 0.3165, 0.2435, 0.9004], ["Hf", 0.0545, 0.1793, 0.7739], ["Hf", 0.0611, 0.1452, 0.6185], ["O", 0.6071, 0.5589, 0.7817], ["Mg", 0.8149, 0.4438, 0.8922], ["Mg", 0.6826, 0.3452, 0.7284], ["O", 0.5342, 0.7051, 0.5527], ["Hf", 0.2449, 0.2842, 0.8446], ["O", 0.1117, 0.5388, 0.7285], ["O", 0.29, 0.7449, 0.5554], ["O", 0.9768, 0.0121, 0.7397], ["Mg", 0.1622, 0.1606, 0.529], ["Mg", 0.0015, 0.7121, 0.6172], ["Hf", 0.6678, 0.5111, 0.6364], ["O", 0.7499, 0.0219, 0.9379], ["O", 0.6765, 0.0951, 0.8543], ["O", 0.3337, 0.3155, 0.7167], ["O", 0.3051, 0.2993, 0.6222], ["O", 0.6224, 0.2959, 0.7854], ["O", 0.2784, 0.2627, 0.4983], ["O", 0.5591, 0.7307, 0.9582], ["O", 0.6341, 0.6245, 0.4664], ["O", 0.453, 0.0696, 0.7417], ["O", 0.5968, 0.213, 0.972], ["Mg", 0.0267, 0.4572, 0.8301], ["Mg", 0.322, 0.9807, 0.7807], ["O", 0.2782, 0.5017, 0.9461], ["O", 0.2747, 0.5367, 0.6371], ["Mg", 0.3979, 0.3571, 0.5296], ["O", 0.1349, 0.1356, 0.8445], ["O", 0.4038, 0.7498, 0.6346], ["O", 0.9657, 0.2668, 0.7251], ["O", 0.2186, 0.0123, 0.9503], ["Hf", 0.5944, 0.0609, 0.7003], ["O", 0.8458, 0.411, 0.8248], ["O", 0.7406, 0.1893, 0.4946], ["O", 0.6671, 0.6547, 0.6747], ["O", 0.2001, 0.7987, 0.7202], ["O", 0.6602, 0.9577, 0.6539], ["O", 0.1847, 0.6979, 0.8797], ["O", 0.1277, 0.7641, 0.4912], ["O", 0.0702, 0.5209, 0.4889], ["O", 0.208, 0.099, 0.7566], ["O", 0.884, 0.3769, 0.4666], ["O", 0.3975, 0.8695, 0.9839], ["Hf", 0.1733, 0.419, 0.5981], ["O", 0.5369, 0.9892, 0.4988], ["O", 0.2529, 0.6169, 0.7952], ["O", 0.4708, 0.6356, 0.8483], ["O", 0.9653, 0.7809, 0.7341], ["O", 0.9731, 0.6154, 0.8027], ["O", 0.1431, 0.8013, 0.6393], ["Hf", 0.3217, 0.7426, 0.8399], ["Hf", 0.7218, 0.7187, 0.5485], ["Mg", 0.4578, 0.2189, 0.7799], ["Mg", 0.277, 0.6856, 0.6767], ["Mg", 0.2719, 0.4564, 0.7604], ["O", 0.7509, 0.7295, 0.7613], ["O", 0.5051, 0.4872, 0.6116], ["O", 0.0846, 0.2731, 0.5693], ["O", 0.3996, 0.0997, 0.8257], ["Hf", 0.6396, 0.1942, 0.9092], ["O", 0.3656, 0.871, 0.4697], ["Mg", 0.4825, 0.8715, 0.9249], ["O", 0.4598, 0.8447, 0.8018], ["O", 0.1508, 0.0577, 0.6669], ["Mg", 0.9692, 0.8272, 0.5122]]}, "structure_after_r2scan": {"lattice_angstrom": [[11.106, 0.0, 0.0], [0.0, 11.106, 0.0], [0.0, 0.0, 31.06]], "sites_fractional": [["Si", 0.0077, 0.0315, 0.4445], ["Ge", 0.2314, 0.2333, 0.4451], ["Si", 0.9844, 0.4676, 0.4496], ["Ge", 0.2254, 0.7776, 0.4474], ["Si", 0.4686, 0.9625, 0.4512], ["Ge", 0.7633, 0.2731, 0.4462], ["Si", 0.5243, 0.5192, 0.4514], ["Ge", 0.7309, 0.7243, 0.4408], ["Si", 0.1152, 0.3698, 0.4014], ["Ge", 0.3825, 0.1194, 0.4058], ["Si", 0.1099, 0.89, 0.399], ["Ge", 0.3668, 0.625, 0.4105], ["Si", 0.619, 0.3834, 0.403], ["Ge", 0.8721, 0.1346, 0.3999], ["Si", 0.6097, 0.869, 0.4033], ["Ge", 0.8858, 0.6153, 0.4031], ["Si", 0.0014, 0.2484, 0.3552], ["Ge", 0.2493, 0.0043, 0.3571], ["Si", 0.9998, 0.7489, 0.3575], ["Ge", 0.2463, 0.5001, 0.36], ["Si", 0.5033, 0.2495, 0.3593], ["Ge", 0.7419, 0.9974, 0.3591], ["Si", 0.4923, 0.7432, 0.3588], ["Ge", 0.7486, 0.4998, 0.3571], ["Si", 0.1223, 0.125, 0.3129], ["Ge", 0.3778, 0.375, 0.3129], ["Si", 0.1223, 0.625, 0.3129], ["Ge", 0.3778, 0.875, 0.3129], ["Si", 0.6223, 0.125, 0.3129], ["Ge", 0.8778, 0.375, 0.3129], ["Si", 0.6223, 0.625, 0.3129], ["Ge", 0.8778, 0.875, 0.3129], ["Si", 0.0027, 0.0, 0.2682], ["Ge", 0.2472, 0.25, 0.2682], ["Si", 0.0027, 0.5, 0.2682], ["Ge", 0.2472, 0.75, 0.2682], ["Si", 0.5027, 0.0, 0.2682], ["Ge", 0.7472, 0.25, 0.2682], ["Si", 0.5027, 0.5, 0.2682], ["Ge", 0.7472, 0.75, 0.2682], ["Si", 0.1223, 0.375, 0.2235], ["Ge", 0.3778, 0.125, 0.2235], ["Si", 0.1223, 0.875, 0.2235], ["Ge", 0.3778, 0.625, 0.2235], ["Si", 0.6223, 0.375, 0.2235], ["Ge", 0.8778, 0.125, 0.2235], ["Si", 0.6223, 0.875, 0.2235], ["Ge", 0.8778, 0.625, 0.2235], ["Si", 0.0027, 0.25, 0.1788], ["Ge", 0.2472, 0.0, 0.1788], ["Si", 0.0027, 0.75, 0.1788], ["Ge", 0.2472, 0.5, 0.1788], ["Si", 0.5027, 0.25, 0.1788], ["Ge", 0.7472, 0.0, 0.1788], ["Si", 0.5027, 0.75, 0.1788], ["Ge", 0.7472, 0.5, 0.1788], ["Si", 0.1223, 0.125, 0.1341], ["Ge", 0.3778, 0.375, 0.1341], ["Si", 0.1223, 0.625, 0.1341], ["Ge", 0.3778, 0.875, 0.1341], ["Si", 0.6223, 0.125, 0.1341], ["Ge", 0.8778, 0.375, 0.1341], ["Si", 0.6223, 0.625, 0.1341], ["Ge", 0.8778, 0.875, 0.1341], ["Si", 0.0032, 0.0018, 0.088], ["Ge", 0.2454, 0.2464, 0.0882], ["Si", 0.004, 0.5007, 0.0863], ["Ge", 0.25, 0.7447, 0.0903], ["Si", 0.5073, 0.0003, 0.0891], ["Ge", 0.7501, 0.2469, 0.0894], ["Si", 0.5063, 0.5022, 0.0908], ["Ge", 0.7487, 0.7469, 0.0891], ["Si", 0.1186, 0.3654, 0.04], ["Ge", 0.3823, 0.1235, 0.0447], ["Si", 0.1255, 0.8686, 0.0465], ["Ge", 0.384, 0.6236, 0.0452], ["Si", 0.6323, 0.3839, 0.0478], ["Ge", 0.8789, 0.1281, 0.041], ["Si", 0.6305, 0.8764, 0.044], ["Ge", 0.8771, 0.6299, 0.0412], ["Si", 0.9731, 0.2682, 0.9921], ["Ge", 0.2689, 0.9749, 0.0022], ["Si", 0.9946, 0.7663, 0.9994], ["Ge", 0.2814, 0.469, 0.003], ["Si", 0.5018, 0.2682, 0.0087], ["Ge", 0.7754, 0.9802, 0.9929], ["Si", 0.4893, 0.7689, 0.0041], ["Ge", 0.766, 0.4857, 0.9949], ["O", 0.0274, 0.3578, 0.6429], ["O", 0.5856, 0.8231, 0.8805], ["O", 0.2739, 0.4961, 0.5514], ["O", 0.4065, 0.9611, 0.5839], ["Mg", 0.9479, 0.1765, 0.8801], ["Hf", 0.8075, 0.9499, 0.6086], ["O", 0.9108, 0.8614, 0.828], ["O", 0.7637, 0.3771, 0.6289], ["O", 0.7237, 0.102, 0.5758], ["O", 0.7417, 0.5811, 0.5839], ["O", 0.3555, 0.3548, 0.8066], ["Mg", 0.8895, 0.4808, 0.603], ["O", 0.0385, 0.5627, 0.5806], ["Mg", 0.2834, 0.1456, 0.7057], ["O", 0.7225, 0.6218, 0.8499], ["O", 0.7921, 0.7675, 0.492], ["Hf", 0.5911, 0.7241, 0.8184], ["O", 0.6767, 0.2047, 0.6912], ["O", 0.4022, 0.3608, 0.9864], ["Hf", 0.1118, 0.5656, 0.9149], ["Mg", 0.5057, 0.4412, 0.8255], ["O", 0.0575, 0.6807, 0.9642], ["O", 0.9237, 0.8919, 0.9819], ["O", 0.7195, 0.525, 0.9426], ["O", 0.9542, 0.0023, 0.8922], ["O", 0.8746, 0.1093, 0.6471], ["Mg", 0.386, 0.3727, 0.9218], ["O", 0.9489, 0.5418, 0.8891], ["Hf", 0.3759, 0.6301, 0.5854], ["Hf", 0.0947, 0.6979, 0.7662], ["Mg", 0.6714, 0.6838, 0.9159], ["Hf", 0.3704, 0.4276, 0.669], ["O", 0.7136, 0.0048, 0.7379], ["Mg", 0.8502, 0.1066, 0.5292], ["Mg", 0.7467, 0.2398, 0.8234], ["Mg", 0.5959, 0.1285, 0.5313], ["O", 0.8162, 0.7822, 0.9064], ["Mg", 0.2444, 0.8787, 0.5996], ["Mg", 0.8388, 0.1217, 0.7092], ["Mg", 0.5227, 0.8681, 0.6199], ["Mg", 0.0593, 0.9555, 0.8412], ["Hf", 0.7868, 0.9322, 0.8781], ["O", 0.468, 0.2203, 0.5591], ["O", 0.5508, 0.4298, 0.6889], ["O", 0.1974, 0.0763, 0.5827], ["O", 0.8832, 0.3788, 0.9801], ["O", 0.5361, 0.3409, 0.8865], ["O", 0.0073, 0.1931, 0.9495], ["O", 0.8948, 0.1454, 0.815], ["Mg", 0.5347, 0.5931, 0.7208], ["O", 0.6647, 0.8597, 0.5818], ["O", 0.1035, 0.3396, 0.793], ["O", 0.4818, 0.4431, 0.491], ["Hf", 0.0482, 0.9001, 0.6906], ["Mg", 0.1467, 0.6208, 0.5277], ["O", 0.8822, 0.7998, 0.5696], ["Hf", 0.5123, 0.9761, 0.8464], ["Mg", 0.3109, 0.0633, 0.8997], ["Hf", 0.3653, 0.1368, 0.6008], ["O", 0.423, 0.1168, 0.6604], ["O", 0.1739, 0.8486, 0.8062], ["O", 0.9558, 0.0406, 0.5757], ["Hf", 0.8222, 0.8913, 0.7706], ["Hf", 0.9631, 0.4386, 0.698], ["Mg", 0.7323, 0.2079, 0.6283], ["O", 0.1444, 0.42, 0.8728], ["Hf", 0.7812, 0.5467, 0.7882], ["O", 0.3611, 0.5713, 0.7094], ["O", 0.115, 0.12, 0.465], ["O", 0.3466, 0.8859, 0.8778], ["O", 0.8001, 0.4673, 0.7303], ["Mg", 0.0308, 0.0157, 0.9475], ["Mg", 0.8133, 0.707, 0.6928], ["Mg", 0.4177, 0.8572, 0.5312], ["O", 0.4904, 0.045, 0.9092], ["O", 0.9358, 0.9912, 0.4877], ["O", 0.89, 0.8501, 0.6565], ["O", 0.7861, 0.2615, 0.8927], ["O", 0.9068, 0.5811, 0.6586], ["O", 0.6841, 0.8952, 0.8177], ["Mg", 0.8974, 0.6932, 0.8599], ["O", 0.2981, 0.2383, 0.9003], ["Hf", 0.0326, 0.1765, 0.7736], ["Hf", 0.0397, 0.1505, 0.6186], ["O", 0.5897, 0.5552, 0.7808], ["Mg", 0.7975, 0.4432, 0.8912], ["Mg", 0.6596, 0.346, 0.7288], ["O", 0.5149, 0.7069, 0.5504], ["Hf", 0.2256, 0.279, 0.8447], ["O", 0.0865, 0.5355, 0.7282], ["O", 0.2705, 0.7511, 0.5542], ["O", 0.9559, 0.0116, 0.7395], ["Mg", 0.1471, 0.1612, 0.5289], ["Mg", 0.9826, 0.7133, 0.6159], ["Hf", 0.6465, 0.5119, 0.6366], ["O", 0.7367, 0.0178, 0.939], ["O", 0.6583, 0.0916, 0.855], ["O", 0.2961, 0.3247, 0.713], ["O", 0.2865, 0.3047, 0.6193], ["O", 0.6071, 0.2944, 0.7865], ["O", 0.2677, 0.2608, 0.4993], ["O", 0.5471, 0.7278, 0.9592], ["O", 0.6252, 0.6206, 0.4664], ["O", 0.434, 0.074, 0.7432], ["O", 0.5857, 0.2114, 0.9722], ["Mg", 0.0106, 0.4572, 0.8306], ["Mg", 0.3028, 0.981, 0.7814], ["O", 0.2615, 0.4978, 0.9471], ["O", 0.2504, 0.5422, 0.6353], ["Mg", 0.3851, 0.3603, 0.5305], ["O", 0.1157, 0.1317, 0.8443], ["O", 0.3854, 0.7551, 0.6334], ["O", 0.9456, 0.2649, 0.7249], ["O", 0.2073, 0.0086, 0.9512], ["Hf", 0.5739, 0.0626, 0.7008], ["O", 0.8309, 0.4075, 0.8249], ["O", 0.7291, 0.1932, 0.4938], ["O", 0.6492, 0.6539, 0.6755], ["O", 0.1779, 0.798, 0.7193], ["O", 0.6387, 0.9657, 0.6528], ["O", 0.1721, 0.6911, 0.8799], ["O", 0.1137, 0.7654, 0.4889], ["O", 0.0625, 0.5193, 0.4873], ["O", 0.188, 0.0982, 0.7571], ["O", 0.8758, 0.3783, 0.4656], ["O", 0.3871, 0.8672, 0.9854], ["Hf", 0.1527, 0.4218, 0.5955], ["O", 0.5259, 0.9913, 0.4979], ["O", 0.2304, 0.6112, 0.7946], ["O", 0.4514, 0.6253, 0.8465], ["O", 0.9443, 0.7808, 0.7339], ["O", 0.9536, 0.6145, 0.8027], ["O", 0.1234, 0.8054, 0.638], ["Hf", 0.3036, 0.7364, 0.8385], ["Hf", 0.7022, 0.7193, 0.5475], ["Mg", 0.4491, 0.2114, 0.7854], ["Mg", 0.2577, 0.6921, 0.6745], ["Mg", 0.2431, 0.4483, 0.76], ["O", 0.7331, 0.7269, 0.764], ["O", 0.4842, 0.494, 0.611], ["O", 0.0656, 0.2745, 0.5672], ["O", 0.3814, 0.0919, 0.8278], ["Hf", 0.6207, 0.1926, 0.9091], ["O", 0.3546, 0.8738, 0.4684], ["Mg", 0.4639, 0.8638, 0.9253], ["O", 0.4439, 0.8385, 0.8018], ["O", 0.1256, 0.0598, 0.667], ["Mg", 0.9541, 0.8286, 0.5115]]}, "definitions": "The barrier for holes is the channel's valence edge less the insulator's, and that for electrons is the insulator's conduction edge less the channel's. By our own rule, the glass's valence edge passes over one filled level for every 20 anions, which in oxides usually puts it 0.2 to 0.7 eV under the highest, and with nitrogen can put it further. Its conduction edge passes over up to as many empty levels that are spread over fewer than ten atoms.", "run_times": ["r²SCAN and HSE06 on the channel's crystal in our DFT code (8 atoms): 40 s on 16 vCPUs (AMD EPYC).", "melt, quench and vibrations of the glass with PET-MAD, 6 runs (113 atoms): 3,678 to 3,972 s each on 4 vCPUs (AMD EPYC).", "r²SCAN relaxation of the glass in our DFT code, 6 runs (113 atoms): 161 to 482 s each on 16 vCPUs (AMD EPYC, Intel Xeon).", "levels of the glass in our DFT code, once with HSE06 and twice with dielectric-dependent PBE0, 6 runs (113 atoms): 420 to 601 s each on 16 vCPUs (AMD EPYC).", "melt and quench of the insulator on the channel with PET-MAD, 10 runs (236 atoms): 1,159 to 1,449 s each on 16 vCPUs (AMD EPYC).", "r²SCAN relaxation of the stack in our DFT code, 10 runs (236 atoms): 202 to 686 s each on 16 vCPUs (AMD EPYC, Intel Xeon)."]}